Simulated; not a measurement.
{"formula": "Sr2Pt3Zn4Sn", "space_group": "P-4m2", "property": "orbital make-up of the electronic states", "method": {"name": "r²SCAN, with Löwdin's projections of the states", "program": "our DFT code", "known_error": "In our tests on 61 crystals, our DFT code and VASP agreed within 0.05 eV on a centre and 1 point on a share nine times in ten, but another choice of orbitals often changes a share by 10 to 60% of itself, and typically moves a centre by 0.1 eV, or by 0.3 for an early metal's d and 0.7 for a metal's p."}, "notes": ["Our DFT code projects the states on free atoms' orbitals, made orthogonal by Löwdin's method, and our own script averages over energy, so counts and shares are approximate.", "A shell's centre is the mean energy of the middle 80% of its filled states, over all its element's atoms, and its marks are the means around their 10% and 90% points. Its count includes its share of the bonds, so a formally empty shell has one too.", "In our tests against measurement (in arXiv:1505.05245 and arXiv:2007.11150), r²SCAN put the d states of Zn and Cd 1.6 to 3.2 eV too high.", "Energies are from the Fermi level, and states are counted down to −12 eV, or −17 for Zn 3d, Sn 5s and Sn 5p. A shell may have gaps between its marks, so its centre is a mean and needn't be a level. Weight in a distant band can pull a mark far out, and the centre too.", "Densities of states are of both spins, and are converged to about 5%, except beside narrow peaks and in dips. Those at the Fermi level are averaged over about 0.1 eV, so beside a steep edge they take in its tail.", "The empty d shell of Sr is projected on for the shares, and not for the counts.", "The d shell of Sr is wide enough to take in part of the neighbours' states, so its weight at the Fermi level can be too high.", "These states are calculated without spin–orbit coupling, which would split Pt 5d and Sn 5p."], "caution": "Some of these results are doubtful; see the notes after them.", "values": {"filled_shells": {"Pt 5d": {"electrons_per_atom": 9.4, "centre_eV": -3.0, "lower_mark_eV": -4.7, "upper_mark_eV": -1.9}, "Zn 3d": {"electrons_per_atom": 10.0, "centre_eV": -7.32, "lower_mark_eV": -7.5, "upper_mark_eV": -6.9}, "Sn 5s": {"electrons_per_atom": 1.7, "centre_eV": -7.53, "lower_mark_eV": -9.7, "upper_mark_eV": -2.0}, "Sn 5p": {"electrons_per_atom": 3.5, "centre_eV": -3.06, "lower_mark_eV": -6.5, "upper_mark_eV": -0.5}}, "states_at_the_fermi_level_per_eV_per_atom": 0.3, "mean_states_per_eV_per_atom_in_ranges_from_the_fermi_level": {"−1.5 to 0 eV": 0.37, "−0.3 to 0 eV": 0.34, "0 to 0.3 eV": 0.3, "0 to 1.5 eV": 0.39}, "shares_at_the_fermi_level_percent": {"Sr 4d": 19, "Pt 5d": 18, "Sn 5p": 16, "Sn 5s": 2, "Zn 3d": 1, "the rest": 44}, "states_at_the_fermi_level_per_eV_per_atom_of_its_element": {"Sr 4d": 0.29, "Pt 5d": 0.18, "Zn 3d": 0.007, "Sn 5s": 0.047, "Sn 5p": 0.48}}, "structure": {"cell": {"a": 4.252, "c": 11.214}, "sites": [["Sr", "2g", 0, 0.5, 0.2602], ["Pt", "1a", 0, 0, 0], ["Pt", "2g", 0, 0.5, 0.6279], ["Zn", "1c", 0.5, 0.5, 0.5], ["Zn", "1d", 0, 0, 0.5], ["Zn", "2g", 0, 0.5, 0.8532], ["Sn", "1b", 0.5, 0.5, 0]], "relaxed_in": "r²SCAN", "starting_structure": "a calculated one from the Alexandria database"}, "ground_state": {"method": "r²SCAN", "program": "our DFT code", "energy_above_hull_meV_per_atom": 59, "magnetic_order": "none"}, "notes_on_the_results": {"notes": ["Within 1.5 eV of the Fermi level the density of states, per eV and atom and averaged over about 0.1 eV, is highest (0.46) at the upper end of that range. Within 1.5 eV of the Fermi level it is lowest (0.29) at +0.05 eV.", "The rest of the states lies in shells that aren't named, such as most elements' outer s, or in no orbital, as between the atoms. At the Fermi level it is so large that the named shells are a poor description. Most metals' empty p shells aren't projected on, so their neighbours' counts and shares take in part of that weight."]}, "run_times": {"this_property": ["Our DFT code, r²SCAN single point with density of states, 2 runs (10 atoms, 256 k-points, 1,536-point k-mesh for the density of states): 30 to 36 s each on 16 vCPUs (AMD EPYC).", "Of these, the runs added for the analysis of the shells (methods run: r²SCAN) used 8.0 vCPU-minutes.", "Of these, the runs added for the analysis of the Fermi level (methods run: r²SCAN) used 9.6 vCPU-minutes.", "A calculation may also rest on runs that weren't added for it."]}}